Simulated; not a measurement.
{"formula": "Mn2Rh2O7", "space_group": "Fd-3m", "property": "magnetic ground state among collinear orders", "method": {"name": "r²SCAN+U (U = 1.7 eV on Mn)", "program": "dft", "known_error": "On oxides and halides with a U in our tests, it told rightly whether a magnet has a net moment or is an antiferromagnet in 158 of 184, missed measured ordered moments by 0.3 μB on average, and gave an order to 10 of 11 that really have none. Its competing phases and elements may have used any of our builds. Put on one zero, their energies agreed within 0.13 meV per atom in nine of ten, but about one magnetic run in fifty ended in another state."}, "notes": ["The moments are spins alone, and a site's is that within a sphere whose radius is about 0.4 of its atom's shortest bond. That holds only a third to three quarters of a 4d or 5d ion's spin.", "A label such as O1 counts that element's sites, in the structure's order.", "The polarisation is averaged over about 0.1 eV."], "caution": "Some of these results are doubtful; see the notes after them.", "values": {"magnetic_order": "ferrimagnetic", "kind_of_order_is_decided_in_this_method": true, "net_moment_μB_per_formula_unit": 6.0, "magnetisation_T": 0.6, "site_moments_μB": {"Mn": 3.96, "Rh": -0.63, "O1": -0.22, "O2": -0.18}, "spin_polarisation_at_fermi_level_percent": 100, "whole_band_gap_of_the_insulating_spin_eV": 2.66, "list_of_orders": [{"order": "parallel spins on Mn with Rh opposed", "energy_meV_per_magnetic_atom": 0}, {"order": "spins opposed in 1/3 of the Mn–Mn pairs at 3.45 Å and 2/3 at 5.97 Å", "energy_meV_per_magnetic_atom": 72}, {"order": "spins opposed in 2/3 of the Mn–Mn pairs at 3.45 Å and 2/3 at 5.97 Å", "energy_meV_per_magnetic_atom": 80}, {"order": "spins opposed in 2/3 of the Mn–Mn pairs at 3.45 Å and 1/3 at 5.97 Å", "energy_meV_per_magnetic_atom": 81}]}, "structure": {"origin_choice": 2, "cell": {"a": 9.756}, "sites": [["Mn", "16c", 0, 0, 0], ["Rh", "16d", 0.5, 0.5, 0.5], ["O", "8a", 0.125, 0.125, 0.125], ["O", "48f", 0.4092, 0.125, 0.125]], "relaxed_in": "r²SCAN+U (U = 1.7 eV on Mn)", "starting_structure": "a calculated one from the Alexandria database"}, "ground_state": {"method": "r²SCAN+U", "program": "dft", "energy_above_hull_meV_per_atom": 152}, "notes_on_the_results": {"notes": ["By their coarse meshes of k-points, the list's energies can be several meV off.", "Spins are opposed in all of the Mn–Rh pairs at 3.45 Å and in none of the Rh–Rh pairs at 3.45 Å.", "This is the lowest state found from 18 collinear starts. The list's distances and energies, per Mn or Rh atom, are from rougher runs with fewer k-points, on the structure relaxed from parallel spins. With the two compared states relaxed and with the full k-points, the best other state whose large spins aren't parallel (spins opposed in 2/3 of the pairs at 3.45 Å and 2/3 at 5.97 Å) lies 64 meV per Mn or Rh atom higher. The list leaves out further states, from +87 up.", "The electrons with a U may settle in several states, and this is the lowest that a search found in this cell.", "It is a half-metal, with its gap in the minority spin.", "The crystal comes out as a metal with its U, which suits insulators: a U favours moments, and an order of charges or orbitals that would open a gap can be missed.", "The ground state leaves out spin–orbit coupling, which is strong on Rh, and can change or remove the moments, and with them the order and any gap."]}}